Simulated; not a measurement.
{"material": "amorphous SiO₂/largely crystalline HfO₂ with an oxide layer of 75% Ti and 25% Tb", "family": "dipole layers between amorphous silica and largely crystalline hafnia", "design": {"dopant": "Tb", "codopant": "Ti", "share": 75}, "added_cations_1e14_per_cm2": {"Tb": 1.81, "Ti": 5.44}, "method": "Learned potentials made this structure. NEP89 quenched the two films, and PET-MAD relaxed them, and then, with every mass set to 25 u, melted the middle of the stack at 5000 K, held it at 3200 K for 4.5 ps, cooled it to 1400 K in 9 ps and then to 100 K, and relaxed it. r²SCAN in our DFT code at 500 eV (PAW, Γ point, dipole correction) then relaxed it for up to 12 steps, towards 0.12 eV/Å. Atoms tagged 0 stayed where the potentials put them, and those tagged 2 moved as one body. The undoped stacks' and crystalline oxides' values were calculated beforehand in our DFT code, with the same PAW files. A threshold shift is the vacuum step of a blank, which is the same stack with a layer of HfO₂, less this stack's. The learned potential is poor for open 4f shells, so it melted Y in place of Tb, and only the DFT relaxation tells the two apart. There Tb is trivalent, with its 4f electrons held in the core, so their levels are left out of the gap.", "check_against_measurements": "This method missed its check: for six elements, differences between mean shifts were 0.32 V off, where 0.25 was allowed and predicting no change gives 0.44. That supports a large change's direction, and not its size. The other quantities are unchecked. No measured shift was compared for Tb. Measured with Ti alone, in other stacks: about +0.25 V for 1 nm of its oxide (Maeng et al., Applied Physics Letters 96, 082905, 2010).", "limits": "There is no silicon channel, gate metal or fixed charge, and the layer was put at the interface by hand. The potentials have no explicit long-range electrostatics. PET-MAD's energies favour large dipoles more than r²SCAN's do, so it probably exaggerates differences between layers. The slab's free faces can set its gap. The melt's height is fixed by an assumed volume for each oxide, which the added thickness mostly repeats.", "note": "This is one small glass. Its step scatters from glass to glass by 0.6 to 1.2 V, depending on the layer, so only the mean of many is a prediction. A state's shares are as our DFT code divides it among the atoms, and another division would give other shares.", "caution": "Some of these results are doubtful; see the notes after them.", "zero_of_the_shifts": "The blank only adds HfO₂ to HfO₂, which should shift nothing, yet its vacuum step lies 0.26 ± 0.05 V from that of the stack with no layer, for an unknown cause. So the zero of these shifts is unsure by about that much, and those from the blank were mostly more negative than the measured ones. This layer's mean shift is negative from the blank and positive from the stack with no layer, so the calculation doesn't show which way it moves a threshold.", "threshold_shift_of_all_cells_V": {"mean": -0.127, "standard_error": 0.06, "cells": 128, "mean_from_the_stack_with_no_layer": 0.138}, "r2SCAN": {"vacuum_step_hafnia_less_silica_eV": -0.671, "slab_gap_eV": 3.205, "highest_filled_state_shares": {"O": 0.93, "Si": 0.0, "Hf": 0.02, "Ti": 0.05, "Tb": 0.0}, "lowest_empty_state_shares": {"O": 0.19, "Si": 0.0, "Hf": 0.02, "Ti": 0.78, "Tb": 0.01}, "threshold_shift_V": -1.009, "largest_force_left_eV_per_angstrom": 0.115, "dopants": {"Tb": {"effective_coordination_number": 4.9, "oxygen_bond_angstrom": 2.25, "share_of_its_oxygens_on_Si": 0.64, "share_of_its_oxygens_on_Hf": 0.55}, "Ti": {"effective_coordination_number": 4.78, "oxygen_bond_angstrom": 1.9, "share_of_its_oxygens_on_Si": 0.27, "share_of_its_oxygens_on_Hf": 0.73}}, "Si_O_Si_bridges": 40, "oxygens_on_one_Si": 15, "O_O_bonds": 0}, "structure_from_the_learned_potentials": {"cell_angstrom": [10.5, 10.5, 29.0], "elements": "O O Si O O Si O Si Si O O O Si O O O O O O O O O O Si O O O O O Si Si O Si Si O O O O Si O O O O Si Si O Si Si Si O O Si Si O Si O O O Si O O O Si O Si O O Si O O O Si O O Hf O O O Hf O Hf O O O O O O Hf O O Hf O O O O O Hf O Hf O Hf O Hf O Hf Hf O Hf Hf Hf O Hf O O Hf O O Hf O Hf O Hf O O O O O O O O Hf Hf O Hf O O O O Hf O Hf O O O Ti Tb Ti O Ti O O O O O O Ti O O Tb Ti O Ti O O O O O", "tags": "10111001000001111011110001100110010111100010001010000010110100100001101012122121121112211211112112221122221222212121212211221221111211122221121211111111111111111111111", "positions_angstrom": [[3.211, 7.144, 14.713], [4.267, 9.809, 8.795], [2.538, 0.167, 14.891], [9.183, 0.488, 16.518], [2.957, 1.7, 14.659], [1.011, 0.326, 6.748], [6.202, 9.382, 6.875], [9.339, 3.438, 15.089], [4.406, 6.244, 7.216], [1.91, 1.123, 5.646], [3.037, 5.492, 7.607], [6.726, 3.792, 5.187], [10.164, 8.204, 6.635], [1.163, 6.529, 10.005], [7.99, 7.663, 20.022], [5.554, 5.86, 12.318], [7.677, 2.845, 11.905], [7.624, 4.59, 7.605], [1.437, 9.91, 13.986], [0.238, 2.652, 15.319], [3.791, 9.692, 15.224], [2.095, 9.562, 10.636], [8.337, 10.475, 7.865], [10.288, 6.881, 9.176], [7.386, 8.302, 8.914], [1.849, 4.056, 9.379], [9.099, 9.378, 10.97], [5.408, 3.419, 7.469], [9.9, 5.67, 8.17], [4.377, 4.735, 12.273], [4.409, 8.219, 14.901], [10.489, 1.35, 7.453], [3.357, 1.663, 6.173], [1.745, 5.104, 10.654], [8.288, 2.269, 6.533], [0.802, 4.648, 11.903], [4.013, 4.358, 13.784], [7.265, 6.994, 14.066], [8.108, 8.242, 10.426], [9.252, 4.658, 5.683], [2.946, 2.609, 7.454], [0.332, 9.541, 6.022], [3.218, 5.337, 11.292], [2.288, 4.052, 7.782], [7.985, 3.82, 6.215], [8.599, 2.178, 9.169], [7.492, 2.487, 10.311], [4.647, 9.438, 7.254], [2.72, 9.866, 9.27], [0.233, 6.815, 6.0], [1.908, 10.267, 7.972], [6.268, 4.406, 8.458], [8.918, 1.454, 7.771], [4.84, 5.424, 5.851], [0.227, 5.366, 13.297], [10.433, 8.205, 8.249], [1.19, 5.303, 14.638], [6.711, 3.842, 9.841], [7.622, 9.087, 7.528], [9.098, 6.943, 10.25], [4.16, 0.255, 6.401], [5.475, 5.844, 8.425], [6.082, 2.3, 12.106], [4.175, 7.852, 7.007], [10.364, 5.351, 6.638], [8.543, 8.26, 6.476], [1.026, 4.237, 6.781], [6.224, 7.226, 12.786], [6.959, 7.916, 11.532], [4.233, 2.712, 5.257], [6.301, 1.379, 10.696], [5.255, 3.833, 5.872], [7.458, 1.618, 17.87], [6.622, 0.746, 23.753], [6.771, 2.484, 19.671], [6.625, 4.245, 23.763], [1.371, 0.744, 23.753], [8.044, 0.753, 20.071], [2.666, 9.486, 23.384], [2.535, 1.736, 18.26], [6.873, 5.913, 19.715], [9.392, 2.494, 21.994], [5.472, 6.032, 18.208], [8.185, 9.461, 18.33], [5.607, 4.312, 20.204], [9.063, 7.746, 23.805], [6.67, 5.992, 21.801], [4.279, 7.85, 18.375], [0.092, 6.038, 18.194], [6.667, 9.496, 21.796], [1.591, 5.925, 19.584], [0.536, 0.678, 20.104], [1.606, 0.425, 16.249], [0.214, 7.772, 20.097], [6.671, 2.502, 21.799], [5.078, 2.634, 18.518], [4.618, 2.889, 14.996], [1.419, 5.99, 21.801], [2.669, 2.49, 23.387], [6.623, 7.747, 23.754], [6.82, 9.486, 19.741], [8.03, 4.126, 19.417], [7.918, 9.492, 23.38], [4.139, 9.488, 21.994], [0.005, 0.744, 22.28], [7.919, 2.492, 23.384], [5.178, 8.278, 13.463], [7.919, 5.992, 23.386], [2.667, 5.987, 23.389], [0.004, 7.742, 22.28], [3.812, 7.74, 23.811], [4.448, 0.732, 18.113], [3.817, 4.238, 23.813], [5.588, 4.236, 16.247], [5.253, 7.74, 22.283], [0.131, 9.477, 18.097], [4.141, 5.99, 22.0], [4.235, 4.378, 18.023], [1.37, 7.739, 23.756], [0.008, 4.243, 22.284], [2.744, 7.591, 19.758], [1.489, 9.365, 19.623], [9.063, 0.74, 23.805], [9.39, 9.494, 21.988], [1.036, 7.867, 16.121], [3.811, 0.734, 23.807], [1.421, 2.5, 21.8], [3.088, 9.637, 18.415], [0.218, 4.354, 20.156], [8.078, 6.14, 18.011], [0.071, 9.607, 15.845], [5.258, 4.242, 22.287], [5.344, 1.321, 16.33], [1.23, 2.619, 19.55], [9.463, 9.376, 14.069], [4.143, 2.492, 22.0], [1.417, 9.491, 21.797], [9.066, 4.241, 23.807], [5.252, 0.74, 22.281], [2.934, 6.202, 17.549], [9.303, 7.752, 18.461], [1.374, 4.242, 23.762], [5.544, 9.468, 18.136], [9.391, 5.993, 21.997], [9.149, 0.649, 18.495], [0.289, 8.887, 12.273], [8.011, 8.62, 14.801], [10.491, 6.914, 12.936], [1.997, 6.425, 15.822], [5.443, 7.762, 20.1], [2.775, 4.279, 19.498], [7.002, 10.006, 15.213], [0.904, 3.686, 17.643], [5.715, 1.879, 13.59], [8.042, 2.442, 15.003], [7.323, 1.129, 16.051], [9.444, 4.463, 13.821], [4.938, 3.367, 11.62], [6.831, 5.933, 16.213], [1.666, 2.487, 16.482], [9.822, 2.393, 18.679], [9.551, 4.39, 18.201], [5.269, 7.653, 16.163], [8.853, 8.059, 16.277], [8.945, 4.336, 16.436], [5.417, 0.686, 20.063], [3.169, 3.584, 16.418]]}, "structure_after_r2SCAN": {"cell_angstrom": [10.5, 10.5, 29.0], "elements": "O O Si O O Si O Si Si O O O Si O O O O O O O O O O Si O O O O O Si Si O Si Si O O O O Si O O O O Si Si O Si Si Si O O Si Si O Si O O O Si O O O Si O Si O O Si O O O Si O O Hf O O O Hf O Hf O O O O O O Hf O O Hf O O O O O Hf O Hf O Hf O Hf O Hf Hf O Hf Hf Hf O Hf O O Hf O O Hf O Hf O Hf O O O O O O O O Hf Hf O Hf O O O O Hf O Hf O O O Ti Tb Ti O Ti O O O O O O Ti O O Tb Ti O Ti O O O O O", "tags": "10111001000001111011110001100110010111100010001010000010110100100001101012122121121112211211112112221122221222212121212211221221111211122221121211111111111111111111111", "positions_angstrom": [[2.995, 7.183, 14.384], [4.267, 9.809, 8.795], [2.449, 0.234, 14.583], [9.056, 0.514, 16.213], [2.844, 1.771, 14.344], [1.011, 0.326, 6.748], [6.202, 9.382, 6.875], [9.198, 3.407, 14.826], [4.406, 6.244, 7.216], [1.91, 1.123, 5.646], [3.037, 5.492, 7.607], [6.726, 3.792, 5.187], [10.164, 8.204, 6.635], [1.174, 6.539, 9.964], [7.824, 7.703, 19.68], [5.617, 5.857, 11.933], [7.575, 2.745, 11.87], [7.624, 4.59, 7.605], [1.324, 9.987, 13.711], [0.092, 2.613, 15.027], [3.686, 9.728, 14.87], [2.1, 9.551, 10.615], [8.337, 10.475, 7.865], [10.288, 6.881, 9.176], [7.386, 8.302, 8.914], [1.828, 4.036, 9.354], [9.115, 9.496, 10.797], [5.408, 3.419, 7.469], [9.9, 5.67, 8.17], [4.417, 4.76, 12.08], [4.227, 8.214, 14.592], [10.489, 1.35, 7.453], [3.357, 1.663, 6.173], [1.73, 5.106, 10.596], [8.288, 2.269, 6.533], [0.768, 4.618, 11.798], [4.156, 4.495, 13.634], [7.129, 6.945, 13.885], [8.137, 8.316, 10.379], [9.252, 4.658, 5.683], [2.946, 2.609, 7.454], [0.332, 9.541, 6.022], [3.202, 5.368, 11.19], [2.288, 4.052, 7.782], [7.985, 3.82, 6.215], [8.599, 2.178, 9.169], [7.456, 2.462, 10.267], [4.647, 9.438, 7.254], [2.728, 9.865, 9.261], [0.233, 6.815, 6.0], [1.908, 10.267, 7.972], [6.268, 4.406, 8.458], [8.918, 1.454, 7.771], [4.84, 5.424, 5.851], [0.134, 5.342, 13.154], [10.433, 8.205, 8.249], [1.087, 5.22, 14.49], [6.743, 3.864, 9.834], [7.622, 9.087, 7.528], [9.124, 7.003, 10.266], [4.16, 0.255, 6.401], [5.475, 5.844, 8.425], [5.964, 2.226, 11.964], [4.175, 7.852, 7.007], [10.364, 5.351, 6.638], [8.543, 8.26, 6.476], [1.026, 4.237, 6.781], [6.162, 7.214, 12.574], [7.003, 8.057, 11.499], [4.233, 2.712, 5.257], [6.228, 1.368, 10.523], [5.255, 3.833, 5.872], [7.306, 1.629, 17.55], [6.425, 0.786, 23.403], [6.621, 2.501, 19.332], [6.428, 4.286, 23.413], [1.174, 0.784, 23.404], [7.869, 0.802, 19.758], [2.47, 9.527, 23.035], [2.351, 1.747, 17.986], [6.738, 5.95, 19.394], [9.195, 2.534, 21.644], [5.364, 6.097, 17.892], [8.076, 9.512, 18.036], [5.389, 4.376, 19.819], [8.867, 7.786, 23.456], [6.473, 6.033, 21.452], [4.13, 7.888, 18.055], [-0.02, 6.082, 17.837], [6.47, 9.536, 21.446], [1.44, 5.962, 19.258], [0.316, 0.704, 19.758], [1.551, 0.462, 15.963], [0.047, 7.815, 19.758], [6.474, 2.543, 21.45], [4.903, 2.617, 18.234], [4.525, 2.9, 14.81], [1.222, 6.03, 21.452], [2.472, 2.53, 23.037], [6.426, 7.787, 23.405], [6.665, 9.517, 19.406], [7.851, 4.149, 19.125], [7.721, 9.533, 23.03], [3.942, 9.529, 21.644], [-0.192, 0.784, 21.93], [7.722, 2.532, 23.034], [5.02, 8.198, 13.168], [7.722, 6.033, 23.037], [2.471, 6.028, 23.039], [-0.193, 7.783, 21.931], [3.615, 7.78, 23.462], [4.288, 0.737, 17.806], [3.62, 4.279, 23.464], [5.513, 4.19, 16.083], [5.056, 7.781, 21.934], [0.02, 9.499, 17.752], [3.944, 6.031, 21.651], [4.142, 4.409, 17.819], [1.174, 7.78, 23.407], [-0.189, 4.284, 21.934], [2.573, 7.632, 19.429], [1.331, 9.4, 19.293], [8.866, 0.781, 23.455], [9.193, 9.534, 21.638], [0.923, 7.91, 15.845], [3.614, 0.775, 23.457], [1.224, 2.54, 21.45], [2.944, 9.661, 18.103], [0.019, 4.415, 19.798], [7.993, 6.133, 17.721], [-0.016, 9.665, 15.566], [5.061, 4.283, 21.938], [5.214, 1.306, 16.045], [1.049, 2.654, 19.227], [9.383, 9.402, 13.799], [3.947, 2.533, 21.65], [1.22, 9.531, 21.448], [8.87, 4.281, 23.457], [5.056, 0.781, 21.932], [2.823, 6.215, 17.264], [9.167, 7.79, 18.135], [1.177, 4.283, 23.412], [5.413, 9.497, 17.787], [9.194, 6.033, 21.648], [9.006, 0.696, 18.196], [0.288, 8.859, 12.08], [7.936, 8.616, 14.497], [10.424, 6.891, 12.824], [1.865, 6.453, 15.584], [5.271, 7.812, 19.771], [2.591, 4.302, 19.202], [6.875, 9.962, 14.91], [0.757, 3.71, 17.332], [5.541, 1.76, 13.407], [7.893, 2.427, 14.708], [7.19, 1.096, 15.744], [9.315, 4.457, 13.58], [4.852, 3.329, 11.46], [6.692, 5.935, 15.95], [1.546, 2.518, 16.196], [9.644, 2.448, 18.356], [9.404, 4.449, 17.917], [5.051, 7.647, 15.868], [8.748, 8.088, 15.993], [8.801, 4.316, 16.153], [5.237, 0.69, 19.736], [3.077, 3.569, 16.184]]}, "notes_on_the_results": {"known_limit": "Where our DFT code holds a lanthanide's 4f shell in the core, it uses pslibrary's PAW files with an added f projector. That projector was set by agreement with VASP, so a repeat in VASP isn't wholly independent. "}, "run_times": ["melt and quench of 2 cells with the learned potential PET-MAD, 64 runs (167 atoms): 2,082 to 5,155 s each on 4 vCPUs (AMD EPYC, Intel Xeon).", "r²SCAN relaxation in our DFT code, 128 runs (167 atoms): 120 to 1,335 s each on 16 vCPUs (AMD EPYC, Intel Xeon).", "HSE06 single point in our DFT code, 4 runs (167 atoms): 457 to 1,070 s each on 16 vCPUs (AMD EPYC, Intel Xeon)."]}